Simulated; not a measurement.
{"formula": "Bi3TiTaO9", "space_group": "P2_1", "property": "electric field gradients and quadrupole couplings", "method": {"name": "r²SCAN", "program": "dft", "known_error": "In our tests on 74 crystals, 83 quadrupole couplings of various elements lay typically 10% from the measured ones, and within 25% four times in five, though small ones can be far off."}, "notes": ["The gradients are for atoms at rest. Vzz is the tensor's principal value of largest size. A coupling is the size of eQVzz/h, for the isotope's tabulated quadrupole moment Q (Stone, IAEA, INDC(NDS)-0833, 2021, and for Bi arXiv:2503.19488). A site's number counts its element's sites in the structure's order. The gradients are calculated with harder PAW data than usual, which can change the gradients at elements other than Bi by about a tenth.", "Spin–orbit coupling is left out, which can move the gradients at and beside Bi and Ta. In our tests it moved some heavy elements' by next to nothing, and Bi's in Bi₂Se₃ by over half.", "The remaining notes are on the crystal's structure and ground state.", "With spin–orbit coupling a gap in r²SCAN is usually too narrow, so it needn't be nearer the real one than the gap without."], "caution": "Some of these results are doubtful; see the notes after them.", "structure": {"cell": {"a": 5.39, "b": 5.445, "c": 12.974, "beta": 101.76}, "sites": [["Bi", "2a", 0.0257, 0, 0.1004], ["Bi", "2a", 0.2587, 0.0091, 0.501], ["Bi", "2a", 0.428, 0.9932, 0.8985], ["Ti", "2a", 0.3341, 0.5609, 0.6762], ["Ta", "2a", 0.1654, 0.5642, 0.3262], ["O", "2a", 0.0316, 0.5666, 0.1822], ["O", "2a", 0.0321, 0.7985, 0.631], ["O", "2a", 0.0965, 0.2993, 0.6324], ["O", "2a", 0.2395, 0.77, 0.9994], ["O", "2a", 0.2605, 0.2704, 0.9995], ["O", "2a", 0.3236, 0.6019, 0.4973], ["O", "2a", 0.3406, 0.5747, 0.8136], ["O", "2a", 0.3678, 0.8788, 0.3295], ["O", "2a", 0.4702, 0.3763, 0.3309]], "relaxed_in": "r²SCAN", "starting_structure": "a guess, made by putting other elements into another crystal's structure, and relaxing or resizing it with learned potentials"}, "values": {"sites": {"Bi1": {"Vzz_1e21_V_per_m2": -39.4, "asymmetry": 0.45, "Vzz_axis": "at 21° to its shortest bond (to O)", "isotope": "209Bi", "quadrupole_coupling_size_MHz": 402, "highest_NQR_line_MHz": 65.8}, "Bi2": {"Vzz_1e21_V_per_m2": 26.2, "asymmetry": 0.79, "Vzz_axis": "at 89° to its shortest bond (to O)", "isotope": "209Bi", "quadrupole_coupling_size_MHz": 268, "highest_NQR_line_MHz": 42.3}, "Bi3": {"Vzz_1e21_V_per_m2": -42.5, "asymmetry": 0.39, "Vzz_axis": "at 18° to its shortest bond (to O)", "isotope": "209Bi", "quadrupole_coupling_size_MHz": 433, "highest_NQR_line_MHz": 71.3}, "Ti": {"Vzz_1e21_V_per_m2": 2.23, "asymmetry": 0.38, "isotope": "49Ti", "quadrupole_coupling_size_MHz": 13.3, "highest_NQR_line_MHz": 2.82}, "Ta": {"Vzz_1e21_V_per_m2": 9.14, "asymmetry": 0.29, "isotope": "181Ta", "quadrupole_coupling_size_MHz": 700, "highest_NQR_line_MHz": 149}, "O1": {"Vzz_1e21_V_per_m2": -3.0, "asymmetry": 0.34, "isotope": "17O", "quadrupole_coupling_size_MHz": 1.86, "highest_NQR_line_MHz": 0.544}, "O2": {"Vzz_1e21_V_per_m2": -1.51, "asymmetry": 0.98, "isotope": "17O", "quadrupole_coupling_size_MHz": 0.935, "highest_NQR_line_MHz": 0.248}, "O3": {"Vzz_1e21_V_per_m2": 1.88, "asymmetry": 0.53, "isotope": "17O", "quadrupole_coupling_size_MHz": 1.16, "highest_NQR_line_MHz": 0.332}, "O4": {"Vzz_1e21_V_per_m2": -3.33, "asymmetry": 0.69, "isotope": "17O", "quadrupole_coupling_size_MHz": 2.06, "highest_NQR_line_MHz": 0.573}, "O5": {"Vzz_1e21_V_per_m2": -3.05, "asymmetry": 0.82, "isotope": "17O", "quadrupole_coupling_size_MHz": 1.89, "highest_NQR_line_MHz": 0.515}, "O6": {"Vzz_1e21_V_per_m2": 2.92, "asymmetry": 0.28, "isotope": "17O", "quadrupole_coupling_size_MHz": 1.81, "highest_NQR_line_MHz": 0.534}, "O7": {"Vzz_1e21_V_per_m2": -2.24, "asymmetry": 0.6, "isotope": "17O", "quadrupole_coupling_size_MHz": 1.38, "highest_NQR_line_MHz": 0.391}, "O8": {"Vzz_1e21_V_per_m2": -2.5, "asymmetry": 0.57, "isotope": "17O", "quadrupole_coupling_size_MHz": 1.54, "highest_NQR_line_MHz": 0.439}, "O9": {"Vzz_1e21_V_per_m2": -2.34, "asymmetry": 0.32, "isotope": "17O", "quadrupole_coupling_size_MHz": 1.45, "highest_NQR_line_MHz": 0.427}}}, "ground_state": {"method": "r²SCAN", "program": "dft", "energy_above_hull_meV_per_atom": 0, "magnetic_order": "none"}, "notes_on_the_results": {"notes": ["By Löwdin's projections, Bi1's p orbital along the axis of Vzz holds 0.61 electrons, and the two across it 0.51 each on average; Bi2's p orbital along the axis of Vzz holds 0.48 electrons, and the two across it 0.53 each on average; Bi3's p orbital along the axis of Vzz holds 0.61 electrons, and the two across it 0.50 each on average. These counts move charge from anions to cations, so they compare only between sites with like neighbours, and to about 0.03 electron. In our tests an imbalance of under 0.2 electron followed the gradient poorly.", "Where the asymmetry is near 1, Vzz's sign and axis say little.", "The remaining notes are on the crystal's structure and ground state.", "Without spin–orbit coupling, a wide gap in r²SCAN of an oxide of Bi is typically within about 10% of the measured edge of absorption."]}, "run_times": {"this_property": ["r²SCAN single point with electric field gradients (28 atoms, 112 k-points, 800 eV cutoff): 67 s on 16 vCPUs (AMD EPYC).", "r²SCAN single point (28 atoms, 112 k-points): 41 s on 16 vCPUs (AMD EPYC).", "Together these used 29 vCPU-minutes."]}}